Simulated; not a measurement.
{"formula": "MgZrPd4Zn2", "space_group": "P4/mmm", "property": "relaxed structure and formation energy", "method": {"name": "r²SCAN", "program": "dft", "known_error": "On alloys and other crystals with few anions or none in our tests, it missed measured formation enthalpies by 0.05 eV per atom and volumes by 1.5% on average. Its competing phases and elements may have used any of our builds. Put on one zero, their energies agreed within 0.13 meV per atom in nine of ten, but about one magnetic run in fifty ended in another state."}, "notes": ["A learned potential took the relaxation's first steps, and DFT finished it. No distortion of lower symmetry was looked for, except any that an order of spins or orbitals brings, so the crystal may be unstable against one.", "The hull is built from a list of measured and predicted phases of these elements, in the same method. Most of those were relaxed by a learned potential and then loosely by DFT, which in a few left the potential's cell as it was.", "In our tests the cohesive energies of 22 transition metals missed by 0.4 eV per atom on average, and a compound carries its elements' errors in proportion.", "The states at the Fermi level are averaged over about 0.1 eV.", "A label such as Zn1 counts that element's sites, in the structure's order.", "Our list of phases has no other structure of this formula, so none was compared."], "structure": {"cell": {"a": 4.57, "c": 5.95}, "sites": [["Mg", "1a", 0, 0, 0], ["Zr", "1d", 0.5, 0.5, 0.5], ["Pd", "4i", 0, 0.5, 0.2426], ["Zn", "1b", 0, 0, 0.5], ["Zn", "1c", 0.5, 0.5, 0]], "relaxed_in": "r²SCAN", "before_relaxation": {"source": "a calculated one from the Open Quantum Materials Database", "space_group": "P4/mmm", "cell": {"a": 4.61, "c": 6.022}, "sites": [["Mg", "1a", 0, 0, 0], ["Zr", "1d", 0.5, 0.5, 0.5], ["Pd", "4i", 0, 0.5, 0.2427], ["Zn", "1b", 0, 0, 0.5], ["Zn", "1c", 0.5, 0.5, 0]]}}, "values": {"formation_energy_eV_per_atom": -0.66, "energy_above_hull_meV_per_atom": 25, "cohesive_energy_eV_per_atom": 4.0, "band_gap_eV": 0.0, "states_at_fermi_level_per_eV_per_atom": 0.43, "unenhanced_sommerfeld_coefficient_mJ_per_K2_per_mol_of_atoms": 1.02, "density_g_per_cm3": 8.98, "volume_Å3_per_atom": 15.53, "magnetic_order": "none", "dimensions_of_bonding": 3, "is_polar": false, "nearest_neighbours_Å": {"Mg–Pd": 2.7, "Pd–Zn": 2.7, "Zr–Pd": 2.75}, "neighbours": {"Mg": "8 Pd at 2.70 Å and 2 Zn at 2.97 Å", "Zr": "8 Pd at 2.75 Å and 6 Zn (2 at 2.97 and 4 at 3.23 Å)", "Pd": "2 Mg at 2.70 Å, 4 Zn (2 at 2.70 and 2 at 2.75 Å), 2 Zr at 2.75 Å and 2 Pd at 2.89 and 3.06 Å", "Zn1": "8 Pd at 2.75 Å, 2 Mg at 2.97 Å and 4 Zr at 3.23 Å", "Zn2": "8 Pd at 2.70 Å and 2 Zr at 2.97 Å"}, "lowest_mixture_of_other_formulas": [{"formula": "MgPd2Zn", "space_group": "P4/mmm", "share_of_atoms": 0.5, "formation_energy_eV_per_atom": -0.67, "structure_is_from": "OQMD"}, {"formula": "ZrPd2Zn", "space_group": "Pmmn", "share_of_atoms": 0.5, "formation_energy_eV_per_atom": -0.7, "structure_is_from": "OQMD"}], "energy_above_that_mixture_meV_per_atom": 25}, "notes_on_the_results": {"notes": ["The formation energy is relative to hcp Mg, ω-Zr (lower in r²SCAN than its usual form), fcc Pd (ferromagnetic in r²SCAN, unlike the real metal; the moments lower that metal by about 10 meV per Pd atom) and hcp Zn.", "No lower state came from starting with parallel or opposed spins."]}, "run_times": {"relaxation_and_ground_state": ["The learned potential PET-MAD, first guess at the structure, which DFT may not use (8 atoms): 8 s on 4 vCPUs (Intel Xeon).", "r²SCAN single point, 9 runs: from 8 s (8 atoms, 256 k-points, light settings) to 37 s (16 atoms, 128 k-points, spin-polarised, light settings) on 4 vCPUs, summing to 2.5 min.", "r²SCAN single point (16 atoms, 128 k-points, spin-polarised, light settings): 11 s on 16 vCPUs (AMD EPYC).", "r²SCAN relaxation (8 atoms, 288 k-points, 5 steps): 23 s on 4 vCPUs (Intel Xeon).", "r²SCAN single point with band energies (8 atoms, 360 k-points, bands at 165 k-points): 18 s on 4 vCPUs (AMD EPYC).", "Together these used 16 vCPU-minutes."]}}